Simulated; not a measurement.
{"formula": "NdCo2As2", "space_group": "I4/mmm", "property": "Bader charges", "method": {"name": "r²SCAN, with Bader's analysis of the density", "program": "our DFT code", "known_error": "In our tests on ten compounds of lanthanides with 4f in the core, our DFT code's charge on the lanthanide was 0.03 to 0.08 e higher than VASP's, and no other element's differed by more."}, "notes": ["A Bader charge is not an oxidation state: in a salt it's usually smaller, and in an alloy it also counts how the atoms share the space.", "Our own script averages the atoms' charges, and gives any maximum of the density on a bond between two like atoms of a non-metal or metalloid to those atoms.", "Electrons between the atoms, as in an electride, count as an atom's unless the density has a maximum there.", "The remaining notes are on the crystal's structure and ground state.", "Nd is calculated as trivalent, with its 4f electrons held in the core, so their moment and levels are left out. Its PAW file is pslibrary's, regenerated with an added f projector that was set by agreement with VASP.", "r²SCAN puts the magnetic metals Cr, Fe and Co too low in energy beside many of their compounds, so one that has been made can seem unstable, most of all where that element is among its competing phases.", "r²SCAN can give a metal moments that are too large, or that the real one lacks, and can choose the wrong order."], "caution": "The crystal's structure or ground state is in some doubt; see the notes after the results.", "values": {"mean_charges_e": {"Nd": 1.56, "Co": -0.03, "As": -0.76}, "mean_basin_volumes_Å3": {"Nd": 19.0, "Co": 12.5, "As": 19.2}}, "structure": {"cell": {"a": 4.041, "c": 10.109}, "sites": [["Nd", "2a", 0, 0, 0], ["Co", "4d", 0, 0.5, 0.25], ["As", "4e", 0, 0, 0.3635]], "relaxed_in": "r²SCAN", "starting_structure": "a calculated one from the Materials Project"}, "ground_state": {"method": "r²SCAN", "program": "our DFT code", "energy_above_hull_meV_per_atom": 65, "magnetic_order_without_4f_moments": "ferromagnetic", "kind_of_order_is_decided_in_this_method": false}, "notes_on_the_results": {"notes": ["The remaining notes are on the crystal's structure and ground state.", "Learned potentials relaxed some other structures of this formula and put them higher, and DFT didn't calculate them, so one may still be lower.", "The magnetic order is undecided, since the lowest states are too close to rank with confidence."]}, "run_times": {"this_property": ["Our DFT code, r²SCAN single point with Bader charges (5 atoms, 1,152 k-points, spin-polarised): 46 s on 4 vCPUs (AMD EPYC)."]}}